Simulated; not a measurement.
{"formula": "CaPd4AuSn2", "space_group": "R-3m", "property": "Mössbauer parameters", "of": {"nucleus": "197Au"}, "method": {"name": "r²SCAN", "program": "dft", "known_error": "Those of linear gold(I) were 11 to 38% too small, and those of square-planar gold(III) up to 1.9 mm/s off, most of all where the measured one is near zero."}, "notes": ["Spin–orbit coupling is left out, which can move the gradients at and beside Au and Sn. In our tests it moved some heavy elements' by next to nothing, and Bi's in Bi₂Se₃ by over half."], "values": {"sites": {"Au": {"isomer_shift_mm_per_s": null, "quadrupole_splitting_mm_per_s": -0.43, "Vzz_1e21_V_per_m2": -4.06, "asymmetry": 0, "Vzz_axis": "along c (towards a neighbouring Pd)"}}}, "structure": {"cell": {"a": 4.627, "c": 23.272}, "sites": [["Ca", "3a", 0, 0, 0], ["Pd", "6c", 0, 0, 0.1261], ["Pd", "6c", 0, 0, 0.3841], ["Au", "3b", 0, 0, 0.5], ["Sn", "6c", 0, 0, 0.248]], "relaxed_in": "r²SCAN", "starting_structure": "a calculated one from the Alexandria database"}, "ground_state": {"method": "r²SCAN", "program": "dft", "energy_above_hull_meV_per_atom": 107, "magnetic_order": "none"}, "notes_on_the_results": {"notes": ["The parameters are for atoms at rest. Velocities are for the γ ray of 77.3 keV. The splitting has the sign of eQVzz, for the ground level's tabulated quadrupole moment Q of +547 mb (Stone, IAEA, INDC(NDS)-0833, 2021).", "At Au the isomer shift comes out as +0.06 mm/s.", "By Löwdin's projections in the DFT code, Au's d orbitals hold 9.71 electrons, and dxy + dx²−y² − (dxz + dyz)/2 − dz² is +0.03, with z along the axis of Vzz. These counts move charge from anions to cations, so they compare only between sites with like neighbours, and to about 0.03 electron. A positive imbalance makes Vzz more positive, but uneven p orbitals, which aren't counted, often outweigh it.", "The isomer shift is against a source in Pt, from the density at the nucleus by a straight line that is fitted to the measured shifts of 12 sites. It misses those by nearly a fifth of their range, so the shift isn't given as a value."]}, "run_times": {"this_property": ["r²SCAN single point with electric field gradients (8 atoms, 2,916 k-points): 2.1 min on 4 vCPUs (Intel Xeon).", "r²SCAN single point with electric field gradients on a coarser k-mesh as a check (8 atoms, 1,372 k-points): 80 s on 4 vCPUs (Intel Xeon).", "r²SCAN single point (8 atoms, 784 k-points): 50 s on 4 vCPUs (Intel Xeon).", "Together these used 17 vCPU-minutes."]}}